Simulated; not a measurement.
{"formula": "YRuB2", "space_group": "Pnma", "property": "a calculation that gave no result", "of": {"calculation": "a search for hops corrected by DFT", "settings": {"ion": "B", "by": "vacancy", "directions": 3}}, "method": {"name": "a search for hops corrected by DFT, for the crystal as relaxed in r²SCAN", "program": "UPET 0.3.1, and the DFT code"}, "structure": {"cell": {"a": 5.9, "b": 5.308, "c": 6.353}, "sites": [["Y", "4c", 0.0106, 0.25, 0.1635], ["Ru", "4c", 0.1814, 0.25, 0.682], ["B", "8d", 0.1304, 0.5847, 0.4608]], "relaxed_in": "r²SCAN", "starting_structure": "a calculated one from the Materials Project"}, "ground_state": {"method": "r²SCAN", "program": "dft", "energy_above_hull_meV_per_atom": 2, "magnetic_order": "none"}, "notes_on_the_results": {"notes": ["No barrier is given for B by vacancies in all three directions, since DFT didn't settle the saddle in 10 steps from the learned potential's structure. The search ran in the learned potential PET-MAD, in a supercell of 64 atoms that repeats every 10.2 Å, with the crystal's lattice held. The vacancy is neutral, since the crystal is a metal. Energies are counted from the vacancy's lowest form, and the potential's values, with the same correction for the cell's size, are in brackets. Those values and all of the potential's other figures below come from structures that the potential relaxed and DFT didn't. The hops calculated in r²SCAN are one of 4.35 Å, with its saddle at 3.37 eV (3.87); one of 4.37 Å along ⟨122⟩, at 3.87 eV (4.13); one of 3.98 Å in the ac plane, at 4.20 eV (4.26). DFT's steps broke off before they had settled the saddle at 4.20 eV, so that energy is only the last step's, and is no result. The potential's own energies, on structures that it relaxed and DFT didn't, give 3.87 eV. Taken as they stand, DFT's give a path in all three directions at 3.37 eV, which includes −0.11 eV for the cell's size, from structures that the potential relaxed and DFT didn't. That figure comes from a run that broke down, so it is no result. The path also needs 2 other kinds of hop, with lower saddles, which only the potential calculated. In the supercell the potential has 1.15 eV for the saddle that limits its own easiest path, and on the same structures, with no atom moved, a second potential, PET-OMat, has 1.01 eV."]}, "run_times": {"this_calculation": ["The learned potential PET-MAD, relaxations and nudged elastic bands for a vacancy's hops, then single points of the smaller cell in PET-OMat (63 atoms, at least 12 paths, minima and saddles relaxed again with 255 atoms): 2.7 h on 16 vCPUs (Intel Xeon).", "The learned potential PET-MAD, finite-difference Hessian to precondition DFT's steps, 4 runs (63 atoms): 45 to 58 s each on 4 vCPUs, summing to 3.3 min.", "r²SCAN single point, 19 runs (63 atoms, 72 k-points): 91 s to 4.1 min each on 16 vCPUs (Intel Xeon), summing to 44 min.", "Together these used 55 vCPU-hours."]}}